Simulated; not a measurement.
{"material": "amorphous In₆₁Ge₂₅Zr₁₄ oxide", "nominal_atomic_percent": {"Ge": 9.28, "In": 22.63, "O": 62.89, "Zr": 5.19}, "how_its_cells_were_made": "The learned potential PET-MAD-S 1.6 cooled 6 melts of about 97 atoms (starting temperature 3500 to 4100 K) at 77 to 89 K/ps, with its pressure corrected to DFT's, to 45% of their starting temperature, and then to 300 K in a few ps. VASP, in r²SCAN+rVV10 without spin, then relaxed each glass's atoms and volume at 0 K. Springs kept the hot anions from pairing. So fast a quench leaves more disorder than a real glass has, and the composition may really crystallise or unmix.", "cell": "Number 4 of 6. One cell's values scatter about the glass's.", "atoms_in_the_cell": {"Ge": 9, "In": 22, "O": 61, "Zr": 5}, "structure": {"method": "A learned potential's quench, last relaxed in r²SCAN+rVV10 by our DFT code.", "cubic_cell_side_angstrom": 10.891, "positions_angstrom": {"Ge": [[3.55, 8.16, 10.12], [3.89, 5.58, 1.24], [7.15, 4.84, 8.13], [8.16, 1.97, 7.31], [7.21, 9.18, 4.33], [1.53, 2.71, 10.85], [0.86, 10.38, 5.37], [1.18, 4.67, 2.81], [7.68, 8.8, 7.49]], "In": [[9.45, 4.49, 5.46], [4.82, 2.88, 6.68], [4.51, 2.94, 10.01], [2.98, 10.7, 1.12], [1.69, 2.77, 5.89], [10.11, 9.96, 1.79], [8.68, 0.89, 4.68], [7.9, 8.84, 10.76], [5.31, 0.14, 8.66], [8.85, 5.45, 10.67], [6.56, 5.65, 4.9], [5.25, 8.01, 2.4], [6.39, 0.37, 1.71], [1.1, 4.87, 8.45], [4.51, 2.67, 3.16], [4.25, 10.77, 4.78], [8.21, 1.78, 10.51], [3.49, 5.25, 4.77], [2.11, 8.15, 3.49], [8.02, 3.45, 2.5], [0.33, 1.75, 2.86], [0.55, 6.94, 0.77]], "O": [[4.85, 6.37, 5.68], [2.31, 4.03, 9.96], [4.57, 10.09, 6.81], [2.99, 4.21, 6.54], [10.63, 0.13, 4.15], [8.18, 2.81, 5.58], [9.57, 1.05, 6.59], [9.85, 6.67, 4.91], [2.97, 1.75, 0.27], [3.7, 1.84, 5.11], [6.97, 9.6, 8.94], [0.17, 5.06, 6.56], [0.21, 8.14, 2.52], [3.3, 8.77, 1.99], [8.43, 3.61, 0.5], [0.13, 1.92, 10.2], [8.26, 3.44, 8.4], [3.9, 7.65, 8.52], [1.17, 6.98, 7.91], [4.64, 4.08, 0.86], [8.75, 9.09, 3.23], [7.13, 7.41, 3.8], [1.81, 8.08, 10.42], [4.0, 9.86, 10.29], [7.96, 9.64, 5.9], [4.55, 6.1, 2.82], [1.3, 0.77, 6.45], [6.49, 1.41, 7.17], [6.35, 2.37, 2.31], [10.52, 5.5, 2.2], [0.97, 0.18, 1.64], [6.31, 9.23, 1.2], [8.41, 10.86, 0.77], [5.35, 3.9, 4.75], [9.17, 1.79, 2.82], [0.21, 8.95, 6.08], [10.72, 5.92, 9.95], [7.42, 6.02, 9.35], [2.14, 5.71, 1.48], [8.22, 5.06, 3.69], [5.31, 8.99, 4.38], [10.08, 8.72, 10.84], [6.45, 7.73, 6.96], [7.76, 5.34, 6.56], [8.85, 1.0, 8.79], [5.54, 4.16, 8.27], [0.78, 10.21, 8.71], [4.04, 1.79, 8.36], [0.77, 2.88, 7.8], [4.43, 6.96, 0.26], [2.65, 7.72, 5.52], [0.39, 3.44, 4.2], [4.35, 0.56, 2.6], [6.94, 0.03, 3.85], [6.07, 1.34, 10.46], [1.57, 6.01, 4.07], [2.25, 10.12, 4.32], [2.81, 3.87, 3.28], [8.37, 7.0, 1.09], [0.9, 3.28, 1.55], [9.18, 8.26, 8.17]], "Zr": [[0.15, 8.42, 8.96], [0.72, 6.96, 5.93], [4.45, 8.06, 6.69], [9.16, 7.01, 3.07], [0.02, 1.09, 8.26]]}}, "density": {"method": "The volume that VASP's r²SCAN+rVV10 gave after the learned potential's quench.", "known_error": "It was 4% from the measured density (root mean square) in 45 oxide glasses and dense films.", "g_per_cm3": 5.93}, "thermal_conductivity": {"method": "Calculated by the harmonic theory of Allen and Feldman, in r²SCAN+rVV10 without spin, by our plane-wave PAW DFT code. That relaxed the cell's atoms again at its volume, to 0.003 eV/Å, and found its force constants by perturbation theory, at 500 eV and Γ. They were interpolated to 4×4×4 wavevectors, with the long-ranged forces of the Born charges. A mode's diffusivity sums its couplings to the others by the heat flux, and we gave that sum's delta function a Gaussian's standard deviation of 1.1 meV, which is four spacings of the lower half of the modes. The modes have Bose–Einstein statistics, and the structure is frozen at every temperature. Anharmonicity, the long free paths of sound waves, any electrons' heat and a film's interfaces are left out.", "known_error": "It usually reads low, and it failed its check on films. For about 55 bulk oxide glasses at room temperature, it gave a median 0.8 of the measured value, and 0.65 to 1.1 for eight in ten. About a quarter of those were measured as diffusivities, which we multiplied by our own heat capacities. For 19 oxide and nitride films the median was 0.8 too, but that range was 0.5 to 1.6, and it predicted the changes between one laboratory's films no better than assuming none. In–Zn and In–Ga–Zn oxides read 0.45 to 0.75, and no oxide of Hf or Zr could be checked. Other temperatures are nearly unchecked, and the cold values can be much lower still, as Si₃N₄'s was at 100 K.", "at_300_k_w_per_m_k": 0.725, "along_x_y_and_z_at_300_k_w_per_m_k": [0.66, 0.77, 0.743], "by_temperature_w_per_m_k": {"100 K": 0.414, "150 K": 0.54, "200 K": 0.625, "250 K": 0.684, "300 K": 0.725, "400 K": 0.775, "500 K": 0.802, "600 K": 0.819}}, "dielectric_response": {"method": "Perturbation theory in r²SCAN+rVV10 by our DFT code, on a shifted 2×2×2 mesh, with the ions' part from the harmonic modes at Γ. One soft mode can dominate that part in a cell.", "known_error": "These weren't themselves checked against measurements. In 356 oxide cells both constants were a median 2% above those of a method in VASP, whose static constant erred by about 25% against measured oxides. That one was 1.6 to 1.8 times too high for five of nine films with much La or Zr, and only 0.4 to 0.6 of the four highest measured constants, those of Nb₂O₅, SrTa₂O₆, LaLuO₃ and a bismuth borate.", "electronic_dielectric_constant": 4.1, "static_dielectric_constant": 15.2, "mean_born_charges_e": {"Ge": 3.57, "In": 3.28, "O": -2.12, "Zr": 4.98}}, "run_times": ["r²SCAN+rVV10 relaxation, perturbation theory with a field and Allen–Feldman sums in our DFT code (97 atoms): 572 s on 16 vCPUs (AMD EPYC)."]}